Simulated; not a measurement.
{"formula": "Rb3PaGe2O8", "space_group": "P-3m1", "property": "relaxed structure and formation energy", "method": {"name": "r²SCAN", "program": "dft", "known_error": "On compounds of Pa to Cm in our tests, with or without rVV10, it missed over 50 measured formation enthalpies by 0.07 to 0.08 eV per atom and 147 volumes by 2.2% on average. Its competing phases and elements may have used any of our builds. Put on one zero, their energies agreed within 0.13 meV per atom in nine of ten, but about one magnetic run in fifty ended in another state."}, "notes": ["The values with spin–orbit coupling rest on a further run, with no atom moved. All the others leave it out. With Pa to Cm we haven't tested the coupling's effect on the formation energy against measurement, and it can differ much between functionals and between programs.", "The hull is built from a list of measured and predicted phases of these elements, in the same method. Most of those were relaxed by a learned potential and then loosely by DFT, which in a few left the potential's cell as it was.", "In our tests the cohesive energies of Th to Cm missed by up to 1 eV per atom.", "A label such as Rb1 counts that element's sites, in the structure's order.", "The formation energy is relative to bcc Rb, tetragonal Pa, diamond Ge and O₂ molecules.", "Our list of phases has no other structure of this formula, so none was compared.", "Few compounds of Pa have been made, so a missing competing phase is likelier than usual.", "Protactinium has no stable isotope, so this crystal is radioactive.", "Where empty 5f levels set the gap, that in r²SCAN can be far narrower than a hybrid functional's, and we haven't tested it against measurement.", "With spin–orbit coupling a gap in r²SCAN is usually too narrow, so it needn't be nearer the real one than the gap without."], "structure": {"cell": {"a": 5.901, "c": 8.371}, "sites": [["Rb", "1a", 0, 0, 0], ["Rb", "2d", "1/3", "2/3", 0.2473], ["Pa", "1b", 0, 0, 0.5], ["Ge", "2d", "1/3", "2/3", 0.7322], ["O", "2d", "1/3", "2/3", 0.9337], ["O", "6i", 0.1723, 0.8277, 0.6508]], "relaxed_in": "r²SCAN", "before_relaxation": {"source": "a calculated one from the Alexandria database", "space_group": "P-3m1", "cell": {"a": 5.962, "c": 8.529}, "sites": [["Rb", "1a", 0, 0, 0], ["Rb", "2d", "1/3", "2/3", 0.2403], ["Pa", "1b", 0, 0, 0.5], ["Ge", "2d", "1/3", "2/3", 0.7285], ["O", "2d", "1/3", "2/3", 0.9285], ["O", "6i", 0.1715, 0.8285, 0.6486]]}}, "values": {"formation_energy_eV_per_atom": -2.401, "energy_above_hull_meV_per_atom": 24, "cohesive_energy_eV_per_atom": 5.19, "band_gap_eV": 2.94, "gap_is_direct": false, "least_direct_gap_eV": 2.95, "density_g_per_cm3": 5.0, "volume_Å3_per_atom": 18.03, "magnetic_order": "none", "formation_energy_with_spin_orbit_eV_per_atom": -2.41, "band_gap_with_spin_orbit_eV": 2.83, "least_direct_gap_with_spin_orbit_eV": 2.84, "dimensions_of_bonding": 3, "is_polar": false, "nearest_neighbours_Å": {"Ge–O": 1.69, "Pa–O": 2.17, "Rb–O": 2.62}, "neighbours": {"Rb1": "12 O (6 at 3.41 and 6 at 3.45 Å)", "Rb2": "7 O (1 at 2.62 and 6 at 3.07 Å) [6 more O at 3.73 to 3.76 Å]", "Pa": "6 O at 2.17 Å [PaO₆ octahedron]", "Ge": "4 O (1 at 1.69 and 3 at 1.78 Å) [GeO₄ tetrahedron, angles 106 to 112°]", "O1": "1 Ge at 1.69 Å and 4 Rb (1 at 2.62 and 3 at 3.45 Å)", "O2": "1 Ge at 1.78 Å, 1 Pa at 2.17 Å and 3 Rb (2 at 3.07 and 1 at 3.41 Å)"}, "shortest_distances_of_other_pairs_Å": {"Rb–Ge": 3.41, "Pa–Ge": 3.92, "Rb–Rb": 3.99}, "lowest_mixture_of_other_formulas": [{"formula": "Rb2Ge2O5", "space_group": "C2/c", "share_of_atoms": 0.643, "formation_energy_eV_per_atom": -1.907, "structure_is_from": "OQMD"}, {"formula": "RbPaO3", "space_group": "Pm-3m", "share_of_atoms": 0.357, "formation_energy_eV_per_atom": -3.357, "structure_is_from": "the Materials Project"}], "energy_above_that_mixture_meV_per_atom": 24}, "notes_on_the_results": {"notes": ["DFT reaches this structure both by itself and after a learned potential has taken the relaxation's first steps. No distortion of lower symmetry was looked for, except any that an order of spins or orbitals brings, so the crystal may be unstable against one.", "Through its 6 O, Pa shares corners with 6 Ge. Through its 4 O, Ge shares corners with 3 Pa. That count leaves out Rb.", "No moments survive from a start with parallel spins.", "The band gap is indirect, from Γ to A. The least direct gap lies at Γ."]}, "run_times": {"relaxation_and_ground_state": ["The learned potential PET-MAD, first guess at the structure, which DFT may not use (14 atoms): 18 s on 4 vCPUs (AMD EPYC).", "r²SCAN single point, 4 runs (14 atoms): from 7 s (36 k-points) to 16 s (240 k-points) on 4 vCPUs (Intel Xeon), summing to 46 s.", "r²SCAN relaxation, 2 runs (14 atoms, 36 k-points): 14 s (6 steps) and 16 s (8 steps) on 4 vCPUs (Intel Xeon).", "r²SCAN single point with band energies, 2 runs (14 atoms, 36 k-points): 10 s (bands at 12 k-points) and 16 s (bands at 46 k-points) on 4 vCPUs (Intel Xeon).", "r²SCAN+SOC single point with band energies, 2 runs (14 atoms, 36 k-points): 8 s (bands at 9 k-points) and 10 s (with a search for the band edges over many further k-points) on 16 vCPUs (Intel Xeon).", "Together these used 13 vCPU-minutes."]}}